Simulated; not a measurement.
{"formula": "BaSe", "space_group": "Fm-3m", "property": "relaxed structure and ground state", "method": {"name": "AM05", "program": "VASP 6.6.1", "in_general": "The crystal is relaxed with density functional theory in VASP, a plane-wave PAW code, using AM05, a GGA functional, with spin. DFT starts from a learned potential's guess (PET-MAD or PET-OMat) where that lies near the starting structure, and from the starting structure too where the guess goes far. A few collinear magnetic orders are tried wherever a moment survives, and the relaxation keeps the starting symmetry unless such an order lowers it. All this is at 0 K, for perfectly ordered crystals, without zero-point energy, spin–orbit coupling, a Hubbard U or long-range dispersion forces. VASP gives the energies, forces and stresses, and our own optimiser moves the atoms and the cell, with the stress corrected for the finite cutoff."}, "structure": {"cell": {"a": 6.585}, "sites": [["Ba", "4a", 0, 0, 0], ["Se", "4b", 0.5, 0.5, 0.5]], "relaxed_in": "AM05", "starting_structure": "a measured one from the Crystallography Open Database", "before_relaxation": {"space_group": "Fm-3m", "cell": {"a": 6.6}, "sites": [["Ba", "4a", 0, 0, 0], ["Se", "4b", 0.5, 0.5, 0.5]]}}, "values": {"volume_Å3_per_atom": 35.69, "density_g_per_cm3": 5.03, "formation_energy_eV_per_atom": -2.047, "band_gap_eV": 1.96, "least_direct_gap_eV": 2.15, "magnetic_order": "none"}, "measured": ["Measured at an unlisted temperature: a = 6.600 Å (Wyckoff, Crystal Structures, volume 1, 1963; COD 9008601). The relaxed volume is 0.7% smaller."], "notes_on_the_results": {"notes": ["Relaxed BaSe: space group Fm-3m, 2 atoms in the primitive cell, 35.69 Å³ per atom, 5.03 g/cm³", "Neighbours: Ba has 6 Se at 3.29 Å [BaSe₆ octahedron]. Se has 6 Ba at 3.29 Å.", "Formation energy: −2.047 eV per atom, from bcc Ba (space group Im-3m) and trigonal Se (space group P3_121).", "Magnetism: no moments survive from a start with parallel spins.", "Band gap (AM05): 1.96 eV, indirect, from Γ to X. The least direct gap is 2.15 eV, at X."]}, "run_times": {"this_calculation": ["VASP, AM05 single point (2 atoms, 4×4×4 k-mesh, spin-polarised, light settings): 14 s on 16 vCPUs (AMD EPYC).", "The learned potential PET-OMat, finite-difference Hessian to precondition DFT's relaxation, 2 runs (2 atoms): 10 to 11 s each on 4 vCPUs (AMD EPYC).", "VASP, AM05 relaxation, 2 runs (2 atoms, 3 steps): 23 s (4×4×4 k-mesh) and 29 s (7×7×7 k-mesh) on 16 vCPUs.", "VASP, AM05 single point with band energies (2 atoms, 5×5×5 k-mesh, bands at 71 k-points): 23 s on 16 vCPUs (AMD EPYC).", "Together these used 25 vCPU-minutes."]}}